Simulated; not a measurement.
{"formula": "URuSb", "space_group": "P-62m", "property": "Mössbauer parameters", "of": {"nucleus": "99Ru"}, "method": {"name": "r²SCAN", "program": "dft", "known_error": "In our tests its isomer shifts missed 11 measured ones by 0.06 mm/s on average, of a range of 1.9."}, "notes": ["The parameters are for atoms at rest. Velocities are for the γ ray of 89.4 keV. The coupling is eQVzz, for the excited level's tabulated quadrupole moment Q of +231 mb (Stone, IAEA, INDC(NDS)-0833, 2021). A site's number counts its element's sites in the structure's order.", "The hyperfine field rests on the calculated magnetic order, leaves out its orbital and dipolar parts, which can be as large, and isn't given as a value. In our tests on two oxides, with parallel spins, it was 0.9 and 2.9 times the measured one.", "The isomer shift is against Ru metal, from the density at the nucleus by a straight line that is fitted to the measured shifts of 11 sites. Four of those are complex ions, which we calculated in salts of our own choice. We haven't compared this nucleus's calculated couplings with measured ones.", "Spin–orbit coupling is left out, which can move the gradients at and beside U and Sb. In our tests it moved some heavy elements' by next to nothing, and Bi's in Bi₂Se₃ by over half.", "The gradients are those of the magnetic state, whose order, uneven filling of the orbitals or slight distortion can give a site a gradient or an asymmetry that the structure's symmetry forbids.", "The remaining notes are on the crystal's structure and ground state.", "A partly filled 5f shell has several states in r²SCAN, and a calculation can end in one that is up to 0.1 eV per atom above the lowest, with another gap and another ranking of the magnetic orders. In our tests, r²SCAN's volumes for metals with moments on uranium ran from 4% too small to 7% too large.", "DFT can miss strong correlation in the 5f bands of uranium, so the real states at the Fermi level may be quite different.", "r²SCAN can give a metal moments that are too large, or that the real one lacks, and can choose the wrong order."], "caution": "The crystal's structure or ground state is in some doubt; see the notes after the results.", "values": {"sites": {"Ru1": {"isomer_shift_mm_per_s": -0.42, "quadrupole_coupling_mm_per_s": 0.59, "Vzz_1e21_V_per_m2": 7.64, "asymmetry": 0, "Vzz_axis": "along c", "contact_hyperfine_field_T": null}, "Ru2": {"isomer_shift_mm_per_s": -0.23, "quadrupole_coupling_mm_per_s": 1.19, "Vzz_1e21_V_per_m2": 15.4, "asymmetry": 0, "Vzz_axis": "along c", "contact_hyperfine_field_T": null}}, "mean_isomer_shift_mm_per_s": -0.3}, "structure": {"cell": {"a": 7.413, "c": 3.994}, "sites": [["U", "3f", 0.409, 0, 0], ["Ru", "1a", 0, 0, 0], ["Ru", "2d", "1/3", "2/3", 0.5], ["Sb", "3g", 0.7419, 0, 0.5]], "relaxed_in": "r²SCAN", "starting_structure": "a calculated one from the Materials Project"}, "ground_state": {"method": "r²SCAN", "program": "dft", "energy_above_hull_meV_per_atom": 30, "magnetic_order": "ferromagnetic", "kind_of_order_is_decided_in_this_method": false}, "notes_on_the_results": {"notes": ["At Ru1 the calculation gives a contact hyperfine field of +18.1 T, counted as positive along the crystal's net spin moment.", "At Ru2 the calculation gives a contact hyperfine field of +12.7 T, counted as positive along the crystal's net spin moment.", "By Löwdin's projections, Ru1's d orbitals hold 7.49 electrons, and dxy + dx²−y² − (dxz + dyz)/2 − dz² is +0.19, with z along the axis of Vzz; Ru2's d orbitals hold 7.44 electrons, and dxy + dx²−y² − (dxz + dyz)/2 − dz² is +0.04, with z along the axis of Vzz. These counts move charge from anions to cations, so they compare only between sites with like neighbours, and to about 0.03 electron. A positive imbalance makes Vzz more positive, but uneven p orbitals, which aren't counted, often outweigh it.", "The remaining notes are on the crystal's structure and ground state.", "The ground state's moments on uranium are the spins alone, without the orbital moments that spin–orbit coupling brings. The real moments on uranium, and their order, may be quite different, and in many such metals they vanish.", "The magnetic order is undecided, since the lowest states are too close to rank with confidence."]}, "run_times": {"this_property": ["r²SCAN single point with electric field gradients, 2 runs (9 atoms, spin-polarised): 3.2 min (2,541 k-points) and 5.7 min (1,296 k-points) on 16 vCPUs.", "r²SCAN single point (9 atoms, 624 k-points, spin-polarised): 3.6 min on 4 vCPUs (AMD EPYC).", "Together these used 2.6 vCPU-hours."]}}